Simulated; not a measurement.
{"formula": "Dy3GaS6", "space_group": "Cmc2_1", "property": "surface energy and band edges", "of": {"face": "(1 1 0)", "termination": "S, with Dy at 0.37 Å beneath it as cut"}, "method": {"name": "r²SCAN on a slab, with HSE06 for the band edges that are marked so", "program": "our DFT code", "known_error": "In our tests on ten faces, ionisation energies were on average 0.4 eV off in HSE06 and 0.8 in r²SCAN, and up to 1.1 and 1.7 too low (MgO), and seven faces' affinities 0.3 and 0.4 eV off on average, and up to 0.9 and 1.2; the surface energy is untested."}, "notes": ["The cut breaks 14.6 Dy–S (2.79 to 2.95 Å) bonds per nm², for the two new faces together.", "The band edges leave out the 4f levels of Dy, which may really lie in the gap and set the ionisation energy or the affinity.", "The slab is bare and stoichiometric. A learned potential (PET-OMat) chose its cut and starting positions, from which r²SCAN relaxed it, with its middle held. A reconstruction may have been missed.", "The remaining notes are on the crystal's structure and ground state.", "Dy is calculated as trivalent, with its 4f electrons held in the core, so their moment and levels are left out. Its PAW file is pslibrary's, regenerated with an added f projector that was set by agreement with VASP.", "The gap in r²SCAN is usually too narrow, but the 4f levels that are left out, above all Pr's and Tb's, can really lie inside a wide gap, and make the real one narrower still."], "values": {"surface_energy_J_per_m2": 0.64, "ionisation_energy_eV": 5.96, "electron_affinity_eV": 3.5, "ionisation_energy_hse06_eV": 6.31, "electron_affinity_hse06_eV": 3.27, "gap_at_face_eV": 2.46, "tensile_surface_stress_averaged_over_directions_N_per_m": 0.5, "outer_atoms_move_out_from_slab_middle_A": {"S": -0.05}}, "structure": {"cell": {"a": 10.668, "b": 13.246, "c": 6.44}, "sites": [["Dy", "4a", 0, 0.0981, 0], ["Dy", "8b", 0.1847, 0.4005, 0.0896], ["Ga", "4a", 0, 0.2992, 0.626], ["S", "4a", 0, 0.2825, 0.2764], ["S", "4a", 0, 0.4593, 0.7704], ["S", "8b", 0.1626, 0.0303, 0.2937], ["S", "8b", 0.1653, 0.2331, 0.8041]], "relaxed_in": "r²SCAN", "starting_structure": "a calculated one from the Materials Project", "slab": {"atoms": 60, "thickness_A": 24.9, "surface_cell": {"a": 6.44, "b": 8.5, "gamma": 90.0}}}, "ground_state": {"method": "r²SCAN", "program": "our DFT code", "energy_above_hull_meV_per_atom": 0, "magnetic_order_without_4f_moments": "none"}, "notes_on_the_results": {"notes": ["Another cut of this face gives 0.65 J/m²."]}, "run_times": {"this_property": ["The learned potential PET-OMat, first guess at the structure, which DFT may not use (20 atoms): 9 s on 4 vCPUs (AMD EPYC).", "The learned potential PET-OMat, screening and relaxations of candidate slabs, 4 runs (at most 128 atoms): from 52 s (1 face) to 7.1 min (13 faces) on 16 vCPUs, summing to 13 min.", "Our DFT code, r²SCAN relaxation in a fixed cell, 6 runs (6 k-points, cell with vacuum): from 19 s (40 atoms, 5 steps) to 47 s (60 atoms, 7 steps) on 16 vCPUs (AMD EPYC), summing to 3.0 min.", "Our DFT code, r²SCAN single point, 12 runs: from 19 s (40 atoms, 12 k-points, cell with vacuum) to 7.3 min (200 atoms, 4 k-points, cell with vacuum) on 16 vCPUs (AMD EPYC), summing to 24 min.", "Our DFT code, r²SCAN single point, 8 runs: from 23 s (20 atoms, 24 k-points) to 59 s (40 atoms, 8 k-points, cell with vacuum) on 4 vCPUs (AMD EPYC), summing to 5.0 min.", "Our DFT code, r²SCAN single point (200 atoms, 16 k-points, cell with vacuum): 17 min on 32 vCPUs (Intel Xeon).", "Our DFT code, r²SCAN single point with band energies, 3 runs (60 atoms, cell with vacuum): from 68 s to 95 s (both of those: 12 k-points, bands at 16 k-points) on 16 vCPUs (AMD EPYC), summing to 4.0 min.", "Our DFT code, r²SCAN single point with band energies, 2 runs (20 atoms, bands at 1 k-point): 18 s (16 k-points) and 26 s (36 k-points) on 4 vCPUs (AMD EPYC).", "Our DFT code, HSE06 single point with band energies (20 atoms, 36 k-points, bands at 3 k-points): 5.3 min on 16 vCPUs (AMD EPYC).", "Our DFT code, HSE06 single point, 3 runs (40 atoms, 4 k-points, cell with vacuum): 11 to 15 min each on 16 vCPUs (AMD EPYC), summing to 38 min.", "Together these used 33 vCPU-hours.", "These runs were for 6 cuts of its faces together."]}}